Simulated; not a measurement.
{"material": "amorphous Zn₅₄Hf₁₉In₁₆Ge₁₁ oxide", "family": "amorphous oxide semiconductors", "design": {"base": "Zn", "second": "In", "second_percent": 16, "third": "Ge", "third_percent": 11, "fourth": "Hf", "fourth_percent": 19}, "nominal_atomic_percent": {"Ge": 4.62, "Hf": 7.98, "In": 6.72, "O": 57.98, "Zn": 22.69}, "method": "One cell of this glass, which learned potentials quenched from the melt and DFT then relaxed. One cell's values scatter about the glass's. Springs kept the hot anions from pairing. So fast a quench leaves more disorder than a real glass has, and the composition may really crystallise or unmix. VASP then calculated the cells in r²SCAN+rVV10 at one k-point, without spin. A cell counts as relaxed if no force is over 0.15 eV/Å. A learned potential proposes how the ions follow a strain or a field, and directions in which it slides are pinned. That can leave one cell's modulus a fifth too high. The moduli are Voigt's averages, an upper bound. Neighbours are counted within 1.32 times the cation's usual distance to its three nearest anions, and their means are over the cations. The mean bond length averages each kind of bond's median. The formation energy is from the elements' crystals and molecules, whose runs had their own cutoff and k-meshes, with no correction. The electrons' responses are plain r²SCAN's. The spectrum is of independent electrons on a finer mesh, with the empty bands raised by HSE06's shift. Tauc's line is fitted where α is 30,000 to 200,000 per cm, and no gap is given where it ends well below the cells' lowest transitions. The index is at 633 nm, from ε∞ in a finite field, with that spectrum's dispersion.", "check_against_measurements": {"summary": "Against measurements on dense films and bulk glasses of oxides and oxynitrides, this method's mean error, and its root-mean-square error in a change, were: density 1% low and 5% (45 cases); Young's modulus 18% low and 21% (29 cases); index 1% high and 3% (34 cases); dielectric constant κ 3% low and 37% (76 cases); Tauc gap 13% low and 23% (31 cases, and 1 with no value). Over amorphous materials of all sorts, they were 1% high and 2% for 50 bond lengths, and 1% high and 13% for 53 coordination numbers. No formation energy or thermal conductivity was compared.", "properties": {"density": {"bar": "met", "least_change_taken_as_resolved": "12%"}, "Young's modulus": {"bar": "missed, with an error in a change of 21% (23% among films), against a bar of 11% and 64% for predicting no change", "least_change_taken_as_resolved": "26%"}, "refractive index": {"bar": "missed, with an error in a change of 4.1% among films, against a bar of 3.5% and 19% for predicting no change", "least_change_taken_as_resolved": "7%"}, "dielectric constant κ": {"bar": "missed, with an error in a change of 37% (45% among films), against a bar of 15% and 90% for predicting no change", "least_change_taken_as_resolved": "57%"}, "mean bond length": {"bar": "missed, with an error in a change of 2.7% among films, against a bar of 2% and 22% for predicting no change", "least_change_taken_as_resolved": "4%"}, "mean coordination number": {"bar": "missed, with an error in a change of 13% (15% among films), against a bar of 10% and 69% for predicting no change", "least_change_taken_as_resolved": "17%"}}}, "atoms_in_the_cell": {"Ge": 4, "Hf": 8, "In": 8, "O": 59, "Zn": 23}, "density_g_per_cm3": 6.765, "youngs_modulus_gpa": 103.683, "mean_coordination": 4.953, "mean_bond_length_angstrom": 2.04, "formation_energy_ev_per_atom": -2.125, "bulk_modulus_gpa": 116.637, "shear_modulus_gpa": 38.349, "failures": [], "structure_from_the_learned_potential": {"cubic_cell_side_angstrom": 10.836, "positions_angstrom": {"Ge": [[1.286, 4.035, 4.901], [5.112, 8.762, 6.494], [8.373, 10.412, 0.496], [7.978, 8.409, 9.084]], "Hf": [[2.655, 6.484, 6.747], [3.08, 9.399, 3.819], [0.842, 10.016, 1.362], [1.43, 4.42, 9.652], [5.433, 0.713, 8.543], [2.962, 1.064, 6.172], [8.545, 7.584, 1.928], [6.849, 4.581, 2.98]], "In": [[10.592, 0.05, 4.743], [0.474, 7.523, 4.538], [5.965, 3.073, 5.639], [0.897, 5.191, 1.86], [9.221, 5.226, 4.795], [9.726, 2.376, 10.324], [8.552, 8.457, 5.801], [3.374, 9.026, 9.585]], "O": [[4.258, 1.957, 4.847], [6.983, 6.494, 2.453], [2.717, 5.081, 5.183], [8.821, 4.02, 2.994], [2.401, 8.032, 8.085], [4.472, 2.057, 1.809], [9.657, 9.345, 1.156], [8.465, 10.417, 4.698], [3.865, 0.17, 9.962], [3.164, 5.018, 2.006], [5.099, 9.512, 8.103], [1.307, 0.999, 0.455], [8.401, 3.869, 9.962], [6.892, 2.211, 3.808], [10.112, 6.487, 1.161], [0.265, 3.606, 0.637], [8.176, 9.593, 7.596], [7.869, 7.189, 10.681], [9.214, 7.419, 3.903], [1.792, 2.664, 6.047], [2.729, 10.36, 2.067], [8.666, 6.492, 6.509], [10.39, 0.969, 2.863], [1.665, 3.203, 3.342], [9.936, 0.852, 6.722], [9.575, 0.342, 10.05], [1.854, 0.017, 4.809], [1.82, 0.181, 7.746], [6.488, 8.68, 5.402], [4.694, 7.039, 6.543], [6.233, 1.935, 9.816], [4.613, 7.898, 0.08], [5.034, 4.414, 3.936], [4.045, 9.968, 5.717], [2.977, 3.156, 10.162], [10.655, 9.086, 5.907], [10.494, 3.815, 5.646], [6.815, 7.286, 8.356], [4.002, 1.882, 7.8], [7.279, 9.773, 10.076], [2.552, 4.982, 8.096], [5.85, 4.193, 7.428], [3.874, 7.664, 2.82], [1.526, 8.886, 10.749], [0.447, 5.499, 3.848], [6.227, 3.948, 1.246], [1.802, 6.052, 0.066], [10.603, 5.624, 9.293], [7.212, 4.81, 5.143], [8.032, 1.17, 1.214], [5.055, 10.091, 3.184], [9.816, 8.29, 9.004], [0.667, 6.467, 6.429], [0.464, 2.713, 8.895], [7.284, 9.28, 1.887], [6.466, 1.314, 6.89], [2.443, 7.968, 5.195], [1.003, 8.892, 3.06], [5.106, 4.977, 9.879]], "Zn": [[4.303, 4.041, 0.613], [6.633, 3.819, 9.291], [1.515, 9.284, 6.889], [8.035, 0.498, 6.397], [9.027, 5.552, 10.523], [5.382, 8.65, 1.76], [3.361, 0.87, 0.855], [6.875, 9.847, 3.797], [5.321, 1.137, 3.389], [3.635, 3.233, 3.265], [0.306, 7.399, 10.349], [3.34, 6.763, 1.038], [3.865, 5.958, 3.754], [0.057, 2.485, 7.039], [5.95, 6.673, 10.034], [2.117, 1.373, 9.345], [0.788, 2.176, 1.956], [10.139, 6.574, 7.733], [9.941, 10.359, 8.276], [4.132, 3.863, 8.433], [8.687, 2.016, 3.009], [6.332, 2.089, 0.885], [6.644, 5.938, 6.794]]}}, "structure_relaxed_by_dft": {"cubic_cell_side_angstrom": 10.767, "positions_angstrom": {"Ge": [[1.286, 3.947, 4.878], [5.097, 8.667, 6.435], [8.283, 10.411, 0.463], [7.897, 8.393, 9.002]], "Hf": [[2.628, 6.393, 6.73], [3.073, 9.363, 3.815], [0.814, 10.0, 1.384], [1.373, 4.353, 9.579], [5.531, 0.621, 8.602], [3.0, 1.052, 6.214], [8.529, 7.644, 1.877], [6.755, 4.803, 2.96]], "In": [[10.529, 10.766, 4.683], [0.485, 7.429, 4.496], [5.979, 3.01, 5.59], [0.86, 5.171, 1.817], [9.189, 5.161, 4.787], [9.58, 2.361, 10.292], [8.483, 8.366, 5.734], [3.345, 8.968, 9.499]], "O": [[4.246, 1.926, 4.836], [6.774, 6.743, 2.402], [2.707, 5.018, 5.151], [8.682, 4.113, 2.912], [2.297, 7.91, 8.079], [4.502, 2.079, 1.802], [9.607, 9.322, 1.104], [8.427, 10.294, 4.646], [3.968, 0.112, 9.988], [3.091, 4.982, 1.997], [5.045, 9.397, 8.046], [1.295, 0.97, 0.391], [8.336, 3.901, 9.847], [6.901, 2.061, 3.845], [10.048, 6.503, 1.137], [0.228, 3.568, 0.644], [8.088, 9.518, 7.508], [7.809, 7.228, 10.6], [9.144, 7.342, 3.829], [1.819, 2.645, 6.092], [2.569, 10.587, 2.286], [8.607, 6.416, 6.464], [10.33, 0.955, 2.825], [1.691, 3.081, 3.358], [9.905, 0.796, 6.648], [9.479, 0.338, 9.926], [1.815, 10.704, 4.964], [1.876, 0.099, 7.801], [6.434, 8.544, 5.297], [4.647, 6.944, 6.504], [6.244, 1.947, 9.818], [4.593, 7.83, 0.074], [5.005, 4.426, 3.9], [4.072, 9.912, 5.661], [2.929, 3.11, 10.127], [10.564, 8.95, 5.878], [10.381, 3.632, 5.508], [6.76, 7.229, 8.278], [4.039, 1.776, 7.838], [7.156, 9.817, 9.933], [2.512, 4.867, 8.024], [5.801, 4.142, 7.352], [3.753, 7.628, 2.798], [1.602, 8.817, 0.021], [0.45, 5.404, 3.811], [6.178, 4.07, 1.261], [1.782, 6.001, 0.027], [10.53, 5.612, 9.22], [7.168, 4.774, 5.085], [8.089, 1.307, 1.142], [5.007, 9.969, 3.102], [9.762, 8.278, 8.935], [0.639, 6.296, 6.335], [0.392, 2.678, 8.852], [7.279, 9.374, 1.799], [6.459, 1.299, 6.908], [2.426, 7.915, 5.207], [0.984, 8.848, 3.062], [5.033, 4.931, 9.781]], "Zn": [[4.249, 4.041, 0.604], [6.584, 3.803, 9.177], [1.536, 9.214, 6.791], [8.0, 0.491, 6.327], [8.958, 5.568, 10.433], [5.446, 8.394, 1.798], [3.404, 0.839, 0.885], [6.823, 9.828, 3.745], [5.277, 1.093, 3.362], [3.633, 3.211, 3.251], [0.364, 7.389, 10.223], [3.258, 6.766, 1.014], [3.768, 5.927, 3.726], [0.037, 2.448, 7.005], [5.877, 6.621, 9.935], [2.11, 1.349, 9.324], [0.859, 2.136, 1.92], [10.088, 6.586, 7.67], [9.927, 10.263, 8.188], [4.095, 3.756, 8.38], [8.666, 2.098, 2.989], [6.348, 2.204, 0.945], [6.576, 5.885, 6.736]]}}, "run_times": ["melt and quench on the learned potential PET-MAD-S 1.6 (with VASP's single points, to correct its pressure), 6 runs (98 to 102 atoms): 2,755 to 6,274 s each on 16 vCPUs (AMD EPYC, Intel Xeon).", "r²SCAN+rVV10 relaxation in VASP, 6 runs (98 to 102 atoms): 1,646 to 21,508 s each on 16 vCPUs (AMD EPYC).", "r²SCAN response to a field in VASP, 4 runs (98 to 102 atoms): 1,843 to 3,027 s each on 16 vCPUs (AMD EPYC, Intel Xeon).", "r²SCAN+rVV10 force constants in VASP, 4 runs (98 to 102 atoms): 1,603 to 3,433 s each on 16 vCPUs (AMD EPYC, Intel Xeon).", "r²SCAN+rVV10 elastic constants in VASP, 6 runs (98 to 102 atoms): 3,307 to 6,058 s each on 16 vCPUs (AMD EPYC, Intel Xeon).", "HSE06 levels in VASP, 4 runs (98 to 102 atoms): 328 to 505 s each on 16 vCPUs (AMD EPYC, Intel Xeon).", "r²SCAN optical spectrum in VASP, 4 runs (98 to 102 atoms): 1,436 to 3,371 s each on 16 vCPUs (AMD EPYC, Intel Xeon)."]}